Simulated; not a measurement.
{"formula": "La3Pt4", "space_group": "R-3", "property": "phonon spectrum", "method": {"name": "harmonic phonons by finite displacements in r²SCAN", "program": "The DFT code for the forces and phonopy 4.13 for the interpolation, with our own scripts for the force constants and sums", "known_error": "In our tests on crystals that r²SCAN makes metals without moments, the entropy at 298 K was typically 2% from the measured one and at worst 13% too low (13 crystals), the highest optical frequency at Γ, without any longitudinal shift, typically 4% and at worst 14% (14), and the zone's boundary wasn't tested."}, "notes": ["The force constants are from frozen waves at 4 distinct wavevectors, on a superlattice that is at least 11 Å across.", "The electrons are smeared by 0.15 eV, which weakens any anomaly that comes from the Fermi surface.", "The sums over the modes are given whether or not the crystal survives to each temperature, and leave out anharmonicity, thermal expansion and the electrons' part.", "The k-points can move a metal's low modes far: in our tests a denser mesh raised one by half in one metal, and made a large imaginary one real in another.", "An instability that the Fermi surface causes between the calculated wavevectors could be missed, as could a weak one to a uniform strain.", "The Debye temperature is that of a Debye spectrum with the same mean frequency, and can lie far from the usual one, which rests on the sound waves.", "The dispersion's lines are in the reciprocal axes of the conventional cell, and run from Γ up to the wave that doubles the primitive cell. A point with * is interpolated, which is least sure for the lowest branches, and can make a real mode imaginary.", "Wavevectors q are in the reciprocal axes of the conventional cell. After ≡ comes the shortest equivalent one.", "The values leave out spin–orbit coupling."], "structure": {"cell": {"a": 13.935, "c": 5.828}, "sites": [["La", "18f", 0.0419, 0.2085, 0.2413], ["Pt", "3a", 0, 0, 0], ["Pt", "3b", 0, 0, 0.5], ["Pt", "18f", 0.0545, 0.4452, 0.3876]], "relaxed_in": "r²SCAN", "starting_structure": "a calculated one from the Materials Project"}, "values": {"has_imaginary_modes": false, "highest_frequency_cm-1": 147, "optical_frequencies_at_gamma_cm-1": [41, 43, 43, 46, 50, 50, 50, 56, 56, 59, 61, 61, 62, 62, 63, 67, 72, 72, 75, 89, 89, 91, 93, 93, 94, 94, 96, 109, 109, 110, 114, 114, 120, 120, 123, 123, 124, 131, 144], "frequencies_at_zone_boundary_cm-1": {"q = (0, 1/2, 1) ≡ (1/2, 1/2, 0)": [28, 29, 32, 34, 36, 39, 47, 48, 51, 52, 56, 57, 57, 59, 62, 62, 66, 67, 71, 74, 74, 75, 79, 85, 88, 89, 92, 96, 98, 105, 107, 109, 110, 116, 116, 118, 119, 124, 128, 131, 131, 136], "q = (1/2, 0, 1/2)": [36, 38, 40, 41, 47, 49, 50, 51, 53, 53, 54, 56, 57, 59, 62, 66, 67, 68, 71, 71, 74, 77, 79, 82, 88, 88, 93, 94, 98, 99, 100, 105, 110, 113, 115, 120, 124, 129, 129, 135, 137, 147], "q = (0, 0, 3/2) ≡ (0, 1, 1/2)": [38, 38, 44, 44, 44, 44, 47, 50, 50, 50, 51, 51, 59, 59, 63, 64, 64, 64, 73, 73, 77, 77, 78, 78, 95, 95, 96, 96, 96, 102, 106, 106, 113, 113, 115, 115, 122, 126, 126, 138, 138, 138]}, "dispersion_cm-1": {"(ζ, 0, 0)": {"ζ = 0": [0, 0, 0, 41, 43, 43, 46, 50, 50, 50, 56, 56, 59, 61, 61, 62, 62, 63, 67, 72, 72, 75, 89, 89, 91, 93, 93, 94, 94, 96, 109, 109, 110, 114, 114, 120, 120, 123, 123, 125, 131, 144], "ζ = 3/4*": [25, 29, 33, 36, 38, 38, 46, 47, 51, 54, 54, 55, 57, 60, 60, 62, 68, 70, 71, 72, 73, 76, 82, 83, 86, 90, 91, 99, 102, 103, 105, 109, 110, 114, 117, 119, 120, 125, 128, 130, 132, 137], "ζ = 3/2": [28, 29, 32, 34, 36, 39, 47, 48, 51, 52, 56, 57, 57, 59, 62, 62, 66, 67, 71, 74, 74, 75, 79, 85, 88, 89, 92, 96, 98, 105, 107, 109, 110, 116, 116, 118, 119, 124, 128, 131, 131, 136]}, "(ζ, ζ, 0)": {"ζ = 0": [0, 0, 0, 41, 43, 43, 46, 50, 50, 50, 56, 56, 59, 61, 61, 62, 62, 63, 67, 72, 72, 75, 89, 89, 91, 93, 93, 94, 94, 96, 109, 109, 110, 114, 114, 120, 120, 123, 123, 125, 131, 144], "ζ = 1/3*": [20, 22, 36, 37, 38, 40, 45, 48, 51, 52, 53, 56, 58, 58, 60, 62, 65, 68, 71, 72, 74, 75, 82, 86, 89, 91, 91, 94, 100, 103, 106, 107, 112, 116, 116, 117, 118, 125, 126, 131, 131, 139], "ζ = 1/2": [28, 29, 32, 34, 36, 39, 47, 48, 51, 52, 56, 57, 57, 59, 62, 62, 66, 67, 71, 74, 74, 75, 79, 85, 88, 89, 92, 96, 98, 105, 107, 109, 110, 116, 116, 118, 119, 124, 128, 131, 131, 136]}, "(0, 0, ζ)": {"ζ = 0": [0, 0, 0, 41, 43, 43, 46, 50, 50, 50, 56, 56, 59, 61, 61, 62, 62, 63, 67, 72, 72, 75, 89, 89, 91, 93, 93, 94, 94, 96, 109, 109, 110, 114, 114, 120, 120, 123, 123, 125, 131, 144], "ζ = 3/4*": [33, 36, 36, 39, 40, 40, 47, 47, 50, 54, 54, 55, 62, 64, 64, 65, 68, 68, 71, 73, 73, 81, 81, 81, 87, 87, 91, 95, 95, 97, 106, 106, 112, 112, 118, 123, 123, 128, 133, 134, 134, 138], "ζ = 3/2": [38, 38, 44, 44, 44, 44, 47, 50, 50, 50, 51, 51, 59, 59, 63, 64, 64, 64, 73, 73, 77, 77, 78, 78, 95, 95, 96, 96, 96, 102, 106, 106, 113, 113, 115, 115, 122, 126, 126, 138, 138, 138]}}, "density_of_states": {"bin_width_cm-1": 10, "percent_of_modes": [0, 1, 2, 6, 10, 13, 11, 12, 6, 9, 7, 9, 7, 6, 2]}, "mean_frequency_cm-1": 81, "mean_frequency_by_element_cm-1": {"La": 98, "Pt": 68}, "debye_temperature_of_the_mean_frequency_K": 155, "widest_gap_cm-1": 0, "zero_point_energy_meV_per_atom": 15.0, "vibrational_free_energy_meV_per_atom": {"50 K": 13, "100 K": 3, "200 K": -32, "298 K": -79, "600 K": -268, "1000 K": -579}, "vibrational_entropy_J_per_K_mol_atoms": {"50 K": 11.4, "100 K": 24.9, "200 K": 41.1, "298 K": 50.9, "600 K": 68.2, "1000 K": 80.9}, "isochoric_heat_capacity_J_per_K_mol_atoms": {"50 K": 16.2, "100 K": 22.1, "200 K": 24.2, "298 K": 24.6, "600 K": 24.9, "1000 K": 24.9}, "isochoric_specific_heat_at_298_K_J_per_g_K": 0.144, "mean_on_site_force_constant_N_per_m": {"La": 86, "Pt": 60}, "rms_displacement_along_one_axis_at_298_K_Å": {"La": 0.103, "Pt": 0.116}, "rms_displacement_along_one_axis_at_0_K_Å": {"La": 0.038, "Pt": 0.039}, "rms_displacement_by_axis_at_298_K_Å": {"La": {"c": 0.097, "perpendicular to c": 0.106}, "Pt": {"c": 0.112, "perpendicular to c": 0.118}}}, "measured": ["Measured: Debye temperature 178 K (with under 20% LaPt₂ impurity, from the heat capacity, on a polycrystal)."], "ground_state": {"method": "r²SCAN", "program": "dft", "energy_above_hull_meV_per_atom": 0, "magnetic_order": "none"}, "notes_on_the_results": {"notes": ["The zone's boundary is listed only where a wave doubles the cell. The softest mode there has 78% of its kinetic energy on Pt and 22% on La, and moves the atoms mostly perpendicular to c. Pt moves furthest.", "The spectrum has no gap wider than 6 cm⁻¹."]}, "run_times": {"this_property": ["r²SCAN single point, 70 runs: from 51 s (14 atoms, 288 k-points) to 3.8 min (28 atoms, 144 k-points) on 16 vCPUs (Intel Xeon), summing to 3.0 h.", "phonopy, phonon spectrum and thermal properties from given force constants (14 atoms): 2 s on 4 vCPUs (AMD EPYC).", "phonopy, phonon density of states from given force constants (14 atoms): 2 s on 4 vCPUs (AMD EPYC).", "phonopy, phonon dispersion from given force constants (14 atoms): 2 s on 4 vCPUs (AMD EPYC).", "Together these used 47 vCPU-hours."]}}